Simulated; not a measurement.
{"formula": "Ca3ZrSi2O9", "space_group": "P2_1/c", "property": "point defect", "of": {"defect": "Si on Zr's site"}, "method": {"name": "HSE06 supercell at one k-point, with the atoms held where r²SCAN left them after a search in PBEsol, and corrected for its size", "program": "VASP 6.6.1, with our DFT code for the band gap and the permittivities, and pydefect 0.10.1 for the correction"}, "notes": ["Charges from +4 to −2 were calculated, in a supercell of 120 atoms whose images lie 12.6 Å apart. There, at one mean-value k-point, away from Γ, VASP relaxed 23 defect structures with PBEsol, and then, with r²SCAN, the best at each charge that the defect held. A relaxation stops, often at its first step in the second functional, once it is predicted to gain under 4 meV more in the first or 8 meV in the second, and that gain is counted. One that runs out of steps may have up to 50 meV left. The size correction (after Kumagai and Oba) uses a static permittivity of 10.1 to 12.6 by axis.", "VASP then ran HSE06 on six of the defect's structures and on the perfect cell, with the atoms held. Those are the states that were stable in r²SCAN or might become so, and the hybrid hasn't tested any other charge. The valence-band top is the perfect cell's highest level, moved by r²SCAN's step from its k-point to the true top, and the gap of 6.3 eV is HSE06's by our DFT code.", "An electron that might trap itself beside it wasn't sought. This Si has no valence electron left to give once the defect's charge is 0, so at +2 the further holes are on the host's atoms. Only the nearest neighbours are listed, so longer bonds may be left out.", "The remaining notes are on the crystal's structure and ground state.", "The gap in r²SCAN is typically 20 to 30% too narrow, by our tests."], "caution": "Some of these results are doubtful; see the notes after them.", "structure": {"cell": {"a": 7.374, "b": 10.181, "c": 10.425, "beta": 91.09}, "sites": [["Ca", "4e", 0.1183, 0.1721, 0.0883], ["Ca", "4e", 0.3646, 0.0788, 0.3871], ["Ca", "4e", 0.3732, 0.6955, 0.4003], ["Zr", "4e", 0.1228, 0.5643, 0.1149], ["Si", "4e", 0.1674, 0.6234, 0.6833], ["Si", "4e", 0.4017, 0.1352, 0.809], ["O", "4e", 0.0856, 0.0047, 0.2532], ["O", "4e", 0.095, 0.111, 0.511], ["O", "4e", 0.1063, 0.7363, 0.2436], ["O", "4e", 0.1418, 0.6191, 0.5308], ["O", "4e", 0.3061, 0.5002, 0.2631], ["O", "4e", 0.3425, 0.6083, 0.0154], ["O", "4e", 0.3557, 0.235, 0.2246], ["O", "4e", 0.3792, 0.1679, 0.9585], ["O", "4e", 0.3834, 0.6063, 0.7265]], "relaxed_in": "r²SCAN", "starting_structure": "a measured one from the Crystallography Open Database"}, "values": {"host_band_gap_eV": 6.33, "stable_charges": null, "transition_levels": [{"charges": "+3/+2", "above_valence_band_eV": null, "below_conduction_band_eV": null}, {"charges": "+2/+1", "above_valence_band_eV": null, "below_conduction_band_eV": null}, {"charges": "+1/0", "above_valence_band_eV": null, "below_conduction_band_eV": null}, {"charges": "0/-1", "above_valence_band_eV": null, "below_conduction_band_eV": null}, {"charges": "-1/-2", "above_valence_band_eV": null, "below_conduction_band_eV": null}]}, "ground_state": {"method": "r²SCAN", "program": "our DFT code", "energy_above_hull_meV_per_atom": 0, "magnetic_order": "none"}, "notes_on_the_results": {"notes": ["The study in r²SCAN has these doubts. At a charge of +1, but for the move of the valence-band top to HSE06's, holes are bound hardly more deeply than in the perfect crystal, if at all, and may lie on the host. So that charge isn't counted. At a charge of −1, but for the move of the conduction-band bottom to HSE06's, electrons are bound hardly more deeply than in the perfect crystal, if at all, and may lie on the host. So that charge isn't counted. Whether a charge more positive than 0 is stable isn't known, since that turns on an energy that this method can't give. Whether a charge more negative than 0 is stable isn't known, since that turns on an energy that this method can't give. The hybrid ran only on its structures, so a level beside a charge of +1 and −1 isn't settled here either.", "As the Fermi level rises through the gap, the defect's charge seems to go from +3 to +2, then +1, then 0, then −1, then −2. (+3/+2) isn't settled, and came out 0.23 eV above the valence-band top and 6.10 eV below the conduction-band bottom. (+2/+1) isn't settled, and came out 0.83 eV above the valence-band top and 5.51 eV below the conduction-band bottom. (+1/0) isn't settled, and came out 1.23 eV above the valence-band top and 5.10 eV below the conduction-band bottom. (0/−1) isn't settled, and came out 5.58 eV above the valence-band top and 0.76 eV below the conduction-band bottom. (−1/−2) isn't settled, and came out 5.81 eV above the valence-band top and 0.52 eV below the conduction-band bottom.", "Counting from the valence-band top, the study from r²SCAN's energies, in the same gap, has (+3/+2) at 0.40 eV; (+2/+1) at 0.50 eV; (+1/0) at 1.28 eV; (0/−1) at 5.52 eV; (−1/−2) at 5.87 eV. Not all of that study's levels are settled.", "At a charge of 0, it has 6 O at 1.73 to 1.95 Å, where Zr had 6 O at 1.99 to 2.21 Å. At a charge of −1, with one unpaired electron and 85% of the atoms' spin on one Zr, it has 6 O at 1.75 to 1.99 Å, where Zr had 6 O at 1.99 to 2.21 Å. At a charge of +1, with one unpaired electron and 75% of the atoms' spin on one O, it has 6 O at 1.77 to 1.93 Å, where Zr had 6 O at 1.99 to 2.21 Å, and lies 0.3 Å off the site. At a charge of −2, it has 3 O at 1.75 to 1.87 Å, where Zr had 6 O at 1.99 to 2.21 Å (of which 3 O are now 2.81 to 2.92 Å away), and lies 0.5 Å off the site. At a charge of +2, it has 6 O at 1.69 to 1.94 Å, where Zr had 6 O at 1.99 to 2.21 Å, and lies 0.4 Å off the site, and one O atom has moved 0.9 Å towards the defect's site, and two O have formed a bond of 1.55 Å.", "At a charge of +3, HSE06 leaves a force of 1.8 eV/Å, net of any in the perfect cell, on an atom, so that state might gain up to some tenths of an eV by relaxing.", "That near the valence-band top, and at so high a charge, (+3/+2) may not lie in the gap at all, given the error of the correction for the cell's size.", "HSE06 often makes so wide a gap too narrow, by a few tenths of an eV or, in the widest, by over 2 eV, so levels may lie further from one edge or both than is given, and one just inside the true gap may be missed."], "on_the_method": {"known_error": "This sort of defect wasn't checked systematically, but donors' levels deeper than 0.1 eV were 0.3 eV from measured ones on average, and anion vacancies' 0.5 eV."}}, "run_times": {"this_property": ["Our DFT code, r²SCAN single point (60 atoms, 12 k-points): 11 s on 16 vCPUs (AMD EPYC).", "Our DFT code, HSE06 single point with band energies (60 atoms, 12 k-points, bands at 4 k-points): 5.7 min on 32 vCPUs (AMD EPYC).", "Our DFT code, r²SCAN single point with band energies (60 atoms, 36 k-points, bands at 4 k-points): 20 s on 16 vCPUs (AMD EPYC).", "Our DFT code, r²SCAN DFPT Γ-point phonons, permittivity and Born charges with their ground state (60 atoms, 12 k-points, further k-points of its own for the field's response): 5.7 min on 16 vCPUs (AMD EPYC).", "pydefect, finite-size charge corrections, 30 runs: 2 to 5 s each on 4 vCPUs, summing to 85 s.", "Its runs, timed or not, include those on the perfect crystal, and the semilocal search for the defect's structures."]}}